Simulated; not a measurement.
{"formula": "La(H2PO2)3", "space_group": "P-1", "property": "refractive index and optical absorption", "method": {"name": "r²SCAN by independent particles, moved to HSE06's gap, without excitons, local fields, phonons or spin–orbit coupling", "program": "dft", "known_error": "In our tests on 54 crystals with direct gaps over 1.2 eV, it missed the refractive index measured below the gap by 3% on average, while Abbe numbers were about a quarter too high, and absorption near the edge was often only half the measured."}, "notes": ["r²SCAN misplaces the f levels of La, so the transitions from or to them are unreliable.", "The onsets share the error of HSE06's gap. In our tests on 19 crystals other than halides to which it gave over 6 eV, HSE06 missed the measured gap, mostly an edge of absorption, by 0.65 eV on average, and was usually too narrow.", "The remaining notes are on the crystal's structure and ground state.", "The gap in r²SCAN is typically 20 to 30% too narrow, by our tests."], "caution": "Some of these results are doubtful; see the notes after them.", "structure": {"cell": {"a": 6.783, "b": 7.097, "c": 8.862, "alpha": 82.21, "beta": 74.59, "gamma": 71.83}, "sites": [["La", "2i", 0.2288, 0.4203, 0.1441], ["H", "2i", 0.1241, 0.8469, 0.6756], ["H", "2i", 0.1551, 0.9366, 0.8975], ["H", "2i", 0.2927, 0.8232, 0.3349], ["H", "2i", 0.2966, 0.4121, 0.5577], ["H", "2i", 0.3334, 0.0917, 0.5604], ["H", "2i", 0.399, 0.1401, 0.8107], ["P", "2i", 0.1784, 0.2785, 0.5628], ["P", "2i", 0.2204, 0.7756, 0.802], ["P", "2i", 0.3969, 0.8624, 0.1792], ["O", "2i", 0.0166, 0.2873, 0.7191], ["O", "2i", 0.0951, 0.3086, 0.4165], ["O", "2i", 0.1245, 0.612, 0.893], ["O", "2i", 0.2814, 0.0651, 0.1198], ["O", "2i", 0.4271, 0.6875, 0.0834], ["O", "2i", 0.4601, 0.7159, 0.7403]], "relaxed_in": "r²SCAN", "starting_structure": "a measured one from the Crystallography Open Database"}, "values": {"refractive_index_at_long_wavelengths": 1.64, "electronic_permittivity": 2.68, "refractive_index_at_589_nm": 1.65, "refractive_index_at_589_nm_by_polarisation": {"at 42° from b": 1.64, "at 45° from c": 1.66, "at 46° from a": 1.66}, "birefringence_at_long_wavelengths": 0.022, "birefringence_at_589_nm": 0.023, "abbe_number": 60, "onset_of_direct_absorption_at_1_per_μm_eV": 7.16, "onset_above_band_gap_eV": 0.17, "onset_of_direct_absorption_at_10_per_μm_eV": 7.65, "direct_absorption_at_589_nm_per_μm": 0, "efficiency_of_an_ideal_solar_cell_0.5_μm_thick_by_direct_absorption_percent": 0.0}, "ground_state": {"method": "r²SCAN", "program": "dft", "energy_above_hull_meV_per_atom": 48, "magnetic_order": "none"}, "notes_on_the_results": {"notes": ["Every transition is moved up by 1.46 eV, which makes the least direct gap 7.00 eV, as in HSE06. That is also its band gap.", "The transition across r²SCAN's least direct gap, at Γ, is forbidden or nearly so: its Kane energy 2|p|²/m is under 0.01 eV. The first transition at that point whose mean Kane energy is 1 eV or more lies 1.59 eV higher.", "Some polarisation reaches 1 per μm at 7.14 eV, and at 7.23 eV all of them do, a spread of 0.10 eV. The first polarisation lies at 22° from b and the last at 19° from a, 72° apart.", "Up to 14 eV, the mean ε₂, smoothed, has a peak of 3.5 at 12.0 eV.", "Spin–orbit coupling, which is left out, narrows the band gap by 0.06 eV, and may move the onsets by as much."]}, "run_times": {"this_property": ["HSE06 single point with band energies (32 atoms, 18 k-points, bands at 8 k-points): 20 s on 16 vCPUs (AMD EPYC).", "r²SCAN single point with independent-particle optics, 2 runs (32 atoms, 48 k-points): 16 s (1 k-point for the optics, 86 empty bands) and 3.6 min (118 empty bands) on 16 vCPUs (AMD EPYC).", "Together these used 67 vCPU-minutes."]}}